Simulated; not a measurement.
{"formula": "Cs4CeNp3Se8", "space_group": "R-3m", "property": "Bader charges", "method": {"name": "r²SCAN+rVV10, with Bader's analysis of the density", "program": "our DFT code", "known_error": "In our tests on over 100 crystals, our DFT code's and VASP's mean charges of an element differed by 0.01 e in the median, and by about 0.3 e at most, in perchlorates, where our DFT code's match a calculation with all the electrons."}, "notes": ["A Bader charge is not an oxidation state: in a salt it's usually smaller, and in an alloy it also counts how the atoms share the space.", "Our own script averages the atoms' charges, and gives any maximum of the density on a bond between two like atoms of a non-metal or metalloid to those atoms.", "The values leave out spin–orbit coupling.", "The remaining notes are on the crystal's structure and ground state.", "r²SCAN leaves the 4f electron of trivalent Ce at the Fermi level, which can make an insulator a metal. A partly filled 4f shell has several states in r²SCAN, and a calculation can end in one that is up to 0.1 eV per atom above the lowest.", "A partly filled 5f shell has several states in r²SCAN, and a calculation can end in one that is up to 0.1 eV per atom above the lowest, with another gap and another ranking of the magnetic orders.", "The ground state's moments on neptunium are the spins alone, without the orbital moments that spin–orbit coupling brings. The real moments on neptunium, and their order, may be quite different, or they may vanish.", "r²SCAN puts the filled 5f levels of neptunium too high and the empty ones too low, so the real gap may be much wider than r²SCAN's.", "r²SCAN+rVV10 can choose the wrong magnetic order, or give one to a crystal that really has none."], "structure": {"cell": {"a": 8.725, "c": 24.926}, "sites": [["Cs", "3a", 0, 0, 0], ["Cs", "9e", 0.5, 0, 0], ["Ce", "3b", 0, 0, 0.5], ["Np", "9d", 0.5, 0, 0.5], ["Se", "6c", 0, 0, 0.2298], ["Se", "18h", 0.1654, 0.8346, 0.1032]], "relaxed_in": "r²SCAN+rVV10", "starting_structure": "a calculated one from the Alexandria database"}, "values": {"mean_charges_e": {"Cs": 0.77, "Ce": 1.8, "Np": 1.81, "Se": -1.29}, "mean_basin_volumes_Å3": {"Cs": 38.3, "Ce": 21.6, "Np": 22.7, "Se": 38.1}}, "ground_state": {"method": "r²SCAN+rVV10", "program": "our DFT code", "energy_above_hull_meV_per_atom": 0, "magnetic_order": "antiferromagnetic", "kind_of_order_is_decided_in_this_method": false}, "run_times": {"this_property": ["Our DFT code, r²SCAN+rVV10 single point with Bader charges (32 atoms, 49 k-points, spin-polarised): 12 min on 16 vCPUs (Intel Xeon)."]}}